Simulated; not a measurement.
{"material": "P6₃/mmc Ti₂AlN(0001) on Fm-3m CoSi₂(111)", "family": "joints between two conductors", "design": {"substrate": "CoSi2", "film": "Ti2AlN", "fit": 1}, "method": "One abrupt interface between two stoichiometric slabs in vacuum, at 0 K, with the film strained to the substrate. Each crystal was relaxed beforehand in r²SCAN+rVV10 in VASP. The learned potential PET-MAD ranked its faces and endings, and with D3 chose the arrangement, and but for a ferromagnet set the film's thinning and inner displacements and each slab's far face, which DFT holds as they are. r²SCAN+rVV10 in our DFT code (PAW, 480 eV, dipole correction) relaxed up to 6 Å on each side of the interface, and the same atoms of each slab alone, for up to three pairs of endings. The values are those of the pair with the highest work of separation less what its two cuts cost in the potential.", "check_against_measurements": {"summary": "The works were compared with published values for 30 pairs. The 6 pairs of solid elements, whose values rest on estimated surface energies, were 0.27 J/m² off (root mean square), but the 24 of a metal on a carbide, nitride or boride, mostly measured as liquid drops and then raised by 28% (the median by which the solid metals' calculated surface energies exceed their liquids' measured surface tensions), were 1.3 J/m² too high on average, and their differences hardly beat predicting none (1.15 against 1.26 J/m²). The work functions of 41 faces, nearly all of elements, were 0.31 eV off, and 0.11 eV too low on average. Works between other compounds, and the distance, are unchecked. About a fifth of the library was added after this comparison: most of its magnets, ordered alloys and semimetals, every crystal of over 24 atoms, and those with Pr, Nd or a noble gas.", "properties": {"work of separation": {"bar": "missed, with an error in a change of 1.18 J/m², against a bar of 0.45 and 1.44 for predicting no change", "least_change_taken_as_resolved": "1.45 J/m²"}, "contact potential": {"bar": "missed, with an error in a change of 0.41 eV, against a bar of 0.30 and 0.82 for predicting no change", "least_change_taken_as_resolved": "0.45 eV"}}}, "warnings": ["Nothing tests whether the two crystals would react, or whether this interface could be grown. Other faces, endings or oxygen contents can give very different values."], "substrate": {"formula": "CoSi2", "space_group": "Fm-3m", "lattice_lengths_A": [5.308, 5.308, 5.308], "face": "(111)", "cells_in_the_ending": 1, "outer_planes_before_relaxing": "Si, Co at 0.8 Å, Si at 1.5 Å", "bare_work_function_eV": 5.22}, "film": {"formula": "Ti2AlN", "space_group": "P6_3/mmc", "lattice_lengths_A": [2.975, 2.975, 13.605], "face": "(0001)", "cells_in_the_ending": 1, "outer_planes_before_relaxing": "Ti, N at 1.2 Å, Ti at 2.3 Å", "bare_work_function_eV": 4.98}, "fit": "7 cells of Ti₂AlN(0001) on 4 of CoSi₂(111), with [41-50] along [10-1], in 48.8 Å² and 104 atoms; the film is strained by −4.6% and −4.6% in the plane and +2.8% along its normal", "values": {"work_of_separation_J_per_m2": 4.76, "shortest_distance_across_A": 2.39, "contact_potential_eV": -0.25}, "standard_errors": {}, "definitions": {"work_of_separation_J_per_m2": "The energy to part the interface into two relaxed slabs, with the film still strained.", "shortest_distance_across_A": "The shortest distance between an atom of the substrate and one of the film.", "contact_potential_eV": "The film's work function less the substrate's, on the bare faces that join."}, "search": ["the learned potential PET-MAD, with D3's dispersion, relaxed 32 placings of 2 pairs of endings, and has a work of separation of 5.20 J/m² for this one", "CoSi₂ ends, before relaxing and in one cell of its face, in Si, Co at 0.8 Å, Si at 1.5 Å", "Ti₂AlN ends, before relaxing and in one cell of its face, in Ti, N at 1.2 Å, Ti at 2.3 Å"], "other_endings": [], "bonding": "shortest distance across 2.39 Å (Ti–Si, the film's atom first); contacts within 1.17 times their covalent radii and 0.7 Å of both atoms' shortest: Ti–Si 26.6 per nm² at 2.39–3.16 Å, Ti–Co 18.4 per nm² at 2.74–3.15 Å", "structure": {"cell_A": [[7.507, 0.0, 0.0], [-3.753, 6.501, 0.0], [0.0, 0.0, 38.4]], "symbols": "Si Co Si Si Co Si Si Co Si Si Co Si Si Co Si Si Co Si Si Co Si Si Co Si Si Co Si Si Co Si Si Co Si Si Co Si Si Co Si Si Co Si Si Co Si Si Co Si Al Ti N Ti Al Ti N Ti Al Ti N Ti Al Ti N Ti Al Ti N Ti Al Ti N Ti Al Ti N Ti Al Ti N Ti Al Ti N Ti Al Ti N Ti Al Ti N Ti Al Ti N Ti Al Ti N Ti Al Ti N Ti", "substrate_atoms": 48, "positions_from_the_learned_potential_A": [[-0.01, 2.17, 7.2], [3.75, 6.5, 7.82], [1.87, 1.08, 8.59], [7.5, 0.0, 10.12], [1.87, 1.08, 10.89], [-0.0, 2.17, 11.66], [1.86, 1.1, 13.18], [-0.05, 2.16, 13.96], [3.75, 6.5, 14.74], [-0.06, 2.16, 16.18], [3.75, 6.49, 17.18], [2.03, 0.92, 17.56], [-1.88, 5.42, 7.2], [5.63, 3.25, 7.82], [-0.0, 4.33, 8.59], [5.63, 3.25, 10.12], [-0.01, 4.33, 10.89], [-1.88, 5.42, 11.66], [-0.0, 4.33, 13.18], [-1.86, 5.45, 13.96], [5.61, 3.28, 14.7], [-1.85, 5.46, 16.19], [5.51, 3.41, 17.05], [-0.01, 4.33, 17.56], [3.75, 2.17, 7.2], [-0.0, 6.5, 7.82], [5.63, 1.08, 8.59], [3.75, 0.0, 10.12], [5.62, 1.08, 10.89], [3.75, 2.17, 11.66], [5.62, 1.06, 13.18], [3.75, 2.16, 13.95], [0.04, 6.5, 14.7], [3.75, 2.16, 16.19], [3.95, 0.01, 17.06], [5.69, 1.3, 17.56], [1.87, 5.42, 7.2], [1.87, 3.25, 7.82], [3.75, 4.33, 8.59], [1.87, 3.25, 10.12], [3.75, 4.33, 10.89], [1.87, 5.42, 11.66], [3.77, 4.33, 13.18], [1.9, 5.38, 13.96], [1.85, 3.21, 14.7], [1.9, 5.37, 16.18], [1.79, 3.06, 17.05], [3.53, 4.27, 17.56], [3.21, 3.7, 31.2], [1.6, 4.01, 28.94], [2.67, 5.25, 27.73], [3.2, 3.7, 26.53], [1.59, 4.02, 24.27], [3.21, 3.68, 22.01], [2.69, 5.23, 20.86], [1.6, 4.01, 19.6], [0.53, 2.77, 31.2], [-1.08, 3.09, 28.94], [-0.01, 4.32, 27.73], [0.52, 2.77, 26.53], [-1.09, 3.09, 24.27], [0.52, 2.78, 22.02], [-0.02, 4.33, 20.84], [-1.09, 3.08, 19.6], [2.67, 0.92, 31.2], [1.06, 1.23, 28.94], [2.13, 2.47, 27.73], [2.67, 0.92, 26.53], [1.06, 1.23, 24.27], [2.68, 0.94, 22.01], [2.15, 2.47, 20.77], [1.0, 1.25, 19.7], [5.36, 1.85, 31.2], [3.74, 2.16, 28.94], [4.81, 3.39, 27.73], [5.35, 1.85, 26.53], [3.74, 2.16, 24.27], [5.32, 1.85, 22.01], [4.8, 3.37, 20.77], [3.74, 2.16, 19.31], [3.75, 6.49, 31.2], [5.89, 0.3, 28.94], [-0.55, 1.54, 27.73], [3.74, 6.49, 26.53], [5.88, 0.3, 24.27], [3.74, 6.49, 22.07], [-0.59, 1.54, 20.86], [5.89, 0.25, 19.7], [-1.61, 4.63, 31.2], [4.28, 4.94, 28.94], [-2.16, 6.18, 27.73], [-1.62, 4.63, 26.53], [4.27, 4.94, 24.27], [-1.62, 4.63, 22.02], [-2.15, 6.21, 20.86], [4.31, 4.98, 19.7], [1.07, 5.56, 31.2], [-0.55, 5.87, 28.94], [4.28, 0.61, 27.73], [1.06, 5.56, 26.53], [-0.55, 5.87, 24.27], [1.05, 5.56, 22.02], [4.26, 0.63, 20.77], [-0.56, 5.89, 19.59]], "relaxed_positions_A": [[-0.01, 2.17, 7.2], [3.75, 6.5, 7.82], [1.87, 1.08, 8.59], [7.5, 0.0, 10.12], [1.87, 1.08, 10.89], [-0.0, 2.17, 11.66], [1.86, 1.1, 13.19], [-0.04, 2.16, 13.96], [3.75, 6.5, 14.75], [-0.07, 2.17, 16.2], [3.75, 6.5, 17.19], [2.03, 0.92, 17.6], [-1.88, 5.42, 7.2], [5.63, 3.25, 7.82], [-0.0, 4.33, 8.59], [5.63, 3.25, 10.12], [-0.01, 4.33, 10.89], [-1.88, 5.42, 11.66], [0.0, 4.33, 13.19], [-1.86, 5.45, 13.96], [5.61, 3.28, 14.71], [-1.85, 5.47, 16.2], [5.51, 3.41, 17.06], [-0.01, 4.33, 17.6], [3.75, 2.17, 7.2], [-0.0, 6.5, 7.82], [5.63, 1.08, 8.59], [3.75, 0.0, 10.12], [5.62, 1.08, 10.89], [3.75, 2.17, 11.66], [5.63, 1.05, 13.18], [3.75, 2.16, 13.94], [0.04, 6.5, 14.71], [3.75, 2.16, 16.19], [3.94, 0.01, 17.07], [5.68, 1.3, 17.6], [1.87, 5.42, 7.2], [1.87, 3.25, 7.82], [3.75, 4.33, 8.59], [1.87, 3.25, 10.12], [3.75, 4.33, 10.89], [1.87, 5.42, 11.66], [3.78, 4.34, 13.18], [1.9, 5.38, 13.96], [1.86, 3.21, 14.71], [1.9, 5.36, 16.2], [1.79, 3.07, 17.07], [3.53, 4.27, 17.6], [3.22, 3.71, 31.28], [1.6, 4.02, 29.02], [2.67, 5.26, 27.81], [3.21, 3.71, 26.6], [1.6, 4.02, 24.35], [3.21, 3.69, 22.06], [2.69, 5.23, 20.9], [1.6, 4.01, 19.63], [0.54, 2.78, 31.28], [-1.08, 3.09, 29.02], [-0.01, 4.33, 27.81], [0.53, 2.78, 26.6], [-1.08, 3.09, 24.35], [0.53, 2.79, 22.07], [-0.01, 4.33, 20.89], [-1.09, 3.09, 19.63], [2.68, 0.92, 31.28], [1.07, 1.23, 29.02], [2.14, 2.47, 27.81], [2.67, 0.92, 26.6], [1.06, 1.24, 24.35], [2.69, 0.94, 22.06], [2.16, 2.48, 20.81], [1.01, 1.26, 19.74], [5.36, 1.85, 31.28], [3.75, 2.16, 29.02], [4.82, 3.4, 27.81], [5.35, 1.85, 26.6], [3.74, 2.16, 24.35], [5.33, 1.86, 22.05], [4.81, 3.38, 20.81], [3.74, 2.16, 19.36], [3.75, 6.5, 31.28], [5.89, 0.31, 29.02], [-0.54, 1.54, 27.81], [3.75, 6.5, 26.6], [5.89, 0.31, 24.35], [3.74, 6.5, 22.11], [-0.59, 1.54, 20.9], [5.89, 0.25, 19.74], [-1.61, 4.64, 31.28], [4.29, 4.95, 29.02], [-2.15, 6.19, 27.81], [-1.62, 4.64, 26.6], [4.28, 4.95, 24.35], [-1.62, 4.64, 22.07], [-2.14, 6.23, 20.9], [4.32, 4.98, 19.74], [1.07, 5.57, 31.28], [-0.54, 5.88, 29.02], [4.28, 0.61, 27.81], [1.07, 5.57, 26.6], [-0.55, 5.88, 24.35], [1.06, 5.57, 22.07], [4.26, 0.63, 20.81], [-0.54, 5.89, 19.63]], "largest_force_eV_per_A": 0.01}, "run_times": ["structure search with the learned potential PET-MAD and D3 (104 atoms): 154 s on 16 vCPUs (AMD EPYC).", "r²SCAN+rVV10 relaxation of a slab in our DFT code, 3 runs (48 to 104 atoms): 50 to 311 s each on 16 vCPUs (AMD EPYC).", "r²SCAN+rVV10 single point of a slab in our DFT code, 3 runs (48 to 104 atoms): 38 to 166 s each on 16 vCPUs (AMD EPYC, Intel Xeon)."]}